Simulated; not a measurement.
{"formula": "La2SbTe", "space_group": "P4/mmm", "property": "orbital make-up of the electronic states", "method": {"name": "r²SCAN+rVV10, with Löwdin's projections of the states", "program": "our DFT code", "known_error": "In our tests on 61 crystals, our DFT code and VASP agreed within 0.05 eV on a centre and 1 point on a share nine times in ten, but another choice of orbitals often changes a share by 10 to 60% of itself, and typically moves a centre by 0.1 eV, or by 0.3 for an early metal's d and 0.7 for a metal's p."}, "notes": ["Our DFT code projects the states on free atoms' orbitals, made orthogonal by Löwdin's method, and our own script averages over energy, so counts and shares are approximate.", "A shell's centre is the mean energy of the middle 80% of its filled states, over all its element's atoms, and its marks are the means around their 10% and 90% points. Its count includes its share of the bonds, so a formally empty shell has one too.", "Energies are from the Fermi level, and states are counted down to −12 eV, or −17 for La 5d, Sb 5s, Sb 5p, Te 5s and Te 5p. A shell may have gaps between its marks, so its centre is a mean and needn't be a level. Weight in a distant band can pull a mark far out, and the centre too.", "Densities of states are of both spins, and are converged to about 5%, except beside narrow peaks and in dips. Those at the Fermi level are averaged over about 0.1 eV, so beside a steep edge they take in its tail.", "The rest of the states lies in shells that aren't named, such as most elements' outer s, or in no orbital, as between the atoms. Most metals' empty p shells aren't projected on, so their neighbours' counts and shares take in part of that weight.", "The d shell of La is wide enough to take in part of the neighbours' states, so its weight in the filled states and at the Fermi level can be too high.", "The f shell of La is empty in the free atom, so its count is mixed in from other states, and its weight in the filled states and at the Fermi level depends much on the projection.", "These states are calculated without spin–orbit coupling, which would split Sb 5p and Te 5p."], "values": {"filled_shells": {"La 5d": {"electrons_per_atom": 2.1, "centre_eV": null, "lower_mark_eV": null, "upper_mark_eV": -0.4}, "La 4f": {"electrons_per_atom": 0.2, "centre_eV": -1.99, "lower_mark_eV": -4.3, "upper_mark_eV": -0.2}, "Sb 5s": {"electrons_per_atom": 1.5, "centre_eV": -9.23, "lower_mark_eV": -9.5, "upper_mark_eV": -8.9}, "Sb 5p": {"electrons_per_atom": 3.7, "centre_eV": -2.42, "lower_mark_eV": -3.3, "upper_mark_eV": -1.7}, "Te 5s": {"electrons_per_atom": 1.6, "centre_eV": -12.15, "lower_mark_eV": -12.4, "upper_mark_eV": -11.9}, "Te 5p": {"electrons_per_atom": 4.4, "centre_eV": -3.91, "lower_mark_eV": -4.6, "upper_mark_eV": -3.1}}, "states_at_the_fermi_level_per_eV_per_atom": 0.41, "mean_states_per_eV_per_atom_in_ranges_from_the_fermi_level": {"−1.5 to 0 eV": 0.2, "−0.3 to 0 eV": 0.37, "0 to 0.3 eV": 0.51, "0 to 1.5 eV": 2.03}, "shares_at_the_fermi_level_percent": {"La 5d": 71, "La 4f": 15, "Sb 5p": 5, "Te 5p": 3, "the rest": 5}, "states_at_the_fermi_level_per_eV_per_atom_of_its_element": {"La 5d": 0.59, "La 4f": 0.12, "Sb 5s": 0.002, "Sb 5p": 0.087, "Te 5s": 0.002, "Te 5p": 0.052}}, "structure": {"cell": {"a": 4.592, "c": 6.488}, "sites": [["La", "1a", 0, 0, 0], ["La", "1d", 0.5, 0.5, 0.5], ["Sb", "1b", 0, 0, 0.5], ["Te", "1c", 0.5, 0.5, 0]], "relaxed_in": "r²SCAN+rVV10", "starting_structure": "a calculated one from the Alexandria database"}, "ground_state": {"method": "r²SCAN+rVV10", "program": "our DFT code", "energy_above_hull_meV_per_atom": 0, "magnetic_order": "none"}, "notes_on_the_results": {"notes": ["Part of La 5d lies far down, among the s bands, which pull its lower mark down to −7.8 eV, and can pull its centre too, which comes out at −2.91 eV, so neither is given as a value.", "Within 1.5 eV of the Fermi level the density of states, per eV and atom and averaged over about 0.1 eV, is highest (9.98) at the upper end of that range. Within 1.5 eV of the Fermi level it is lowest (0.045) at −1.15 eV."]}, "run_times": {"this_property": ["Our DFT code, r²SCAN+rVV10 single point with density of states (4 atoms, 384 k-points, 1,960-point k-mesh for the density of states): 23 s on 4 vCPUs (AMD EPYC)."]}}